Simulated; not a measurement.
{"formula": "Hf4SnAsN2", "space_group": "P-6m2", "property": "orbital make-up of the electronic states", "method": {"name": "r²SCAN, with Löwdin's projections of the states", "program": "our DFT code", "known_error": "In our tests on 61 crystals, our DFT code and VASP agreed within 0.05 eV on a centre and 1 point on a share nine times in ten, but another choice of orbitals often changes a share by 10 to 60% of itself, and typically moves a centre by 0.1 eV, or by 0.3 for an early metal's d and 0.7 for a metal's p."}, "notes": ["Our DFT code projects the states on free atoms' orbitals, made orthogonal by Löwdin's method, and our own script averages over energy, so counts and shares are approximate.", "A shell's centre is the mean energy of the middle 80% of its filled states, over all its element's atoms, and its marks are the means around their 10% and 90% points. Its count includes its share of the bonds, so a formally empty shell has one too.", "What a shell has below the lowest energy that is counted, as in the 2s bands of N, O and F, is left out, so its count can be short.", "Energies are from the Fermi level, and states are counted down to −12 eV, or −17 for Sn 5s and As 4s. A shell may have gaps between its marks, so its centre is a mean and needn't be a level. Weight in a distant band can pull a mark far out, and the centre too.", "Densities of states are of both spins, and are converged to about 5%, except beside narrow peaks and in dips. Those at the Fermi level are averaged over about 0.1 eV, so beside a steep edge they take in its tail.", "The rest of the states lies in shells that aren't named, such as most elements' outer s, or in no orbital, as between the atoms. Most metals' empty p shells aren't projected on, so their neighbours' counts and shares take in part of that weight.", "These states are calculated without spin–orbit coupling, which would split Hf 5d and Sn 5p."], "structure": {"cell": {"a": 3.347, "c": 13.174}, "sites": [["Hf", "2g", 0, 0, 0.3584], ["Hf", "2h", "1/3", "2/3", 0.1758], ["Sn", "1a", 0, 0, 0], ["As", "1d", "1/3", "2/3", 0.5], ["N", "2i", "2/3", "1/3", 0.2669]], "relaxed_in": "r²SCAN", "starting_structure": "a calculated one from the Open Quantum Materials Database"}, "values": {"filled_shells": {"Hf 5d": {"electrons_per_atom": 2.8, "centre_eV": -3.54, "lower_mark_eV": -7.2, "upper_mark_eV": -0.7}, "Sn 5s": {"electrons_per_atom": 1.4, "centre_eV": -8.2, "lower_mark_eV": -10.7, "upper_mark_eV": -4.2}, "Sn 5p": {"electrons_per_atom": 2.8, "centre_eV": -3.67, "lower_mark_eV": -7.7, "upper_mark_eV": -1.3}, "As 4s": {"electrons_per_atom": 1.4, "centre_eV": -11.93, "lower_mark_eV": -13.1, "upper_mark_eV": -8.9}, "As 4p": {"electrons_per_atom": 3.7, "centre_eV": -3.76, "lower_mark_eV": -6.1, "upper_mark_eV": -1.3}, "N 2p": {"electrons_per_atom": 4.0, "centre_eV": -5.96, "lower_mark_eV": -7.2, "upper_mark_eV": -4.5}}, "states_at_the_fermi_level_per_eV_per_atom": 0.27, "mean_states_per_eV_per_atom_in_ranges_from_the_fermi_level": {"−1.5 to 0 eV": 0.33, "−0.3 to 0 eV": 0.27, "0 to 0.3 eV": 0.3, "0 to 1.5 eV": 0.46}, "shares_at_the_fermi_level_percent": {"Hf 5d": 74, "Sn 5p": 11, "N 2p": 6, "As 4p": 3, "Sn 5s": 1, "the rest": 5}, "states_at_the_fermi_level_per_eV_per_atom_of_its_element": {"Hf 5d": 0.4, "Sn 5s": 0.025, "Sn 5p": 0.23, "As 4s": 0.01, "As 4p": 0.063, "N 2p": 0.065}}, "ground_state": {"method": "r²SCAN", "program": "our DFT code", "energy_above_hull_meV_per_atom": 118, "magnetic_order": "none"}, "notes_on_the_results": {"notes": ["Within 1.5 eV of the Fermi level the density of states, per eV and atom and averaged over about 0.1 eV, is highest (0.69) at the upper end of that range. Within 1.5 eV of the Fermi level it is lowest (0.22) at −0.85 eV."]}, "run_times": {"this_property": ["Our DFT code, r²SCAN single point with density of states (8 atoms, 432 k-points, 2,645-point k-mesh for the density of states): 2.3 min on 4 vCPUs (Intel Xeon)."]}}